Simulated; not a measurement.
{"formula": "RbAsO2", "space_group": "Pbcm", "property": "Bader charges", "method": {"name": "r²SCAN, with Bader's analysis of the density", "program": "our DFT code", "known_error": "In our tests on over 100 crystals, our DFT code's and VASP's mean charges of an element differed by 0.01 e in the median, and by about 0.3 e at most, in perchlorates, where our DFT code's match a calculation with all the electrons."}, "notes": ["A Bader charge is not an oxidation state: in a salt it's usually smaller, and in an alloy it also counts how the atoms share the space.", "Our own script averages the atoms' charges, and gives any maximum of the density on a bond between two like atoms of a non-metal or metalloid to those atoms.", "The remaining notes are on the crystal's structure and ground state.", "The gap in r²SCAN is typically 20 to 30% too narrow, by our tests."], "values": {"mean_charges_e": {"Rb": 0.86, "As": 1.67, "O": -1.27}, "mean_basin_volumes_Å3": {"Rb": 25.1, "As": 21.0, "O": 16.8}}, "structure": {"cell": {"a": 7.433, "b": 7.807, "c": 5.486}, "sites": [["Rb", "4d", 0.139, 0.1011, 0.25], ["As", "4d", 0.3494, 0.6357, 0.25], ["O", "4c", 0.7688, 0.25, 0], ["O", "4d", 0.2236, 0.4558, 0.25]], "relaxed_in": "r²SCAN", "starting_structure": "a measured one from the Crystallography Open Database"}, "ground_state": {"method": "r²SCAN", "program": "our DFT code", "energy_above_hull_meV_per_atom": 0, "magnetic_order": "none"}, "run_times": {"this_property": ["Our DFT code, r²SCAN single point with Bader charges (16 atoms, 120 k-points): 24 s on 4 vCPUs (AMD EPYC)."]}}